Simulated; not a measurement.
{"formula": "LiPaVS4", "space_group": "Imma", "property": "magnetic ordering temperature, exchange couplings and magnons", "method": {"name": "r²SCAN fit to collinear orders' energies, with a classical Monte Carlo", "program": "The DFT code and UppASD 6.0.2", "known_error": "On insulators in our tests, it came within a quarter of the measured ordering temperature for 8 of 17, and was mostly too high."}, "notes": ["The couplings are from the energies of collinear orders, with the relaxed crystal held. 13 runs were made, in cells of up to 28 atoms. The k-meshes have 32 to 64 points.", "The magnons are from linear spin-wave theory without anisotropy.", "The Curie–Weiss temperature is much rougher than an ordering temperature, and can have the wrong sign where couplings compete.", "A coupling's neighbours are the number of such pairs that an atom of its first site has, on average.", "With the same couplings, quantum spins S would have mean-field and Curie–Weiss temperatures (S + 1)/S times as large as these classical ones.", "The values leave out spin–orbit coupling.", "The remaining notes are on the crystal's structure and ground state.", "Few compounds of Pa have been made, so a missing competing phase is likelier than usual.", "With spin–orbit coupling a gap in r²SCAN is usually too narrow, so it needn't be nearer the real one than the gap without.", "r²SCAN can choose the wrong magnetic order, or give one to a crystal that really has none."], "caution": "The crystal's structure or ground state is in some doubt; see the notes after the results.", "values": {"neel_temperature_K": 62, "mean_field_temperature_K": 154, "curie_weiss_temperature_K": -81, "model_keeps_the_order": true, "magnon_bandwidth_meV": 37, "fastest_magnon_speed_km_per_s": 13, "slowest_magnon_speed_km_per_s": 4.8, "mean_spins_with_what_they_induce_μB": {"V": 3.0}, "chief_couplings": [{"pair": "V–V", "distance_Å": 3.65, "neighbours": 2, "spins": "opposed", "J_meV": -18.8}, {"pair": "V–V", "distance_Å": 6.46, "neighbours": 4, "spins": "opposed", "J_meV": 1.8}, {"pair": "V–V", "distance_Å": 7.3, "neighbours": 2, "spins": "parallel", "J_meV": -1.2}, {"pair": "V–V", "distance_Å": 7.42, "neighbours": 4, "spins": "parallel", "J_meV": 3.8}, {"pair": "V–V", "distance_Å": 7.42, "neighbours": 4, "spins": "parallel", "J_meV": -0.8}]}, "structure": {"cell": {"a": 7.305, "b": 8.141, "c": 10.044}, "sites": [["Li", "4e", 0, 0.25, 0.6525], ["Pa", "4a", 0, 0, 0], ["V", "4c", 0.25, 0.25, 0.25], ["S", "8h", 0, 0.036, 0.2577], ["S", "8i", 0.2396, 0.25, 0]], "relaxed_in": "r²SCAN", "starting_structure": "a calculated one from the Alexandria database"}, "ground_state": {"method": "r²SCAN", "program": "dft", "energy_above_hull_meV_per_atom": 0, "magnetic_order": "antiferromagnetic"}, "notes_on_the_results": {"notes": ["They are fitted to E = −Σ J e·e over pairs of unit vectors, so a positive J favours parallel spins. There are 5 couplings, out to 7.4 Å, which take in those of longer bonds. The fit misses the energies by 0.08 meV per spin, where those energies span 49 meV per spin.", "All of one atom's couplings add up to: V +39.8 meV. In such a sum each counts as positive where it favours this order. In the model, parallel spins lie 30 meV per spin above this order, with the structure held.", "In the model this order is stable against every small turn, so no spiral, canting or other order lies lower.", "The remaining notes are on the crystal's structure and ground state.", "Without a U, the gap in r²SCAN of a compound with moments on an open d shell can be several times too narrow."]}, "run_times": {"this_property": ["r²SCAN single point, 2 runs (14 atoms, 4×4×4 k-mesh, spin-polarised): 31 to 37 s each on 4 vCPUs (Intel Xeon).", "r²SCAN single point, 11 runs (28 atoms, spin-polarised): from 18 s (36 k-points) to 40 s (32 k-points) on 16 vCPUs (Intel Xeon), summing to 4.4 min.", "UppASD, classical Heisenberg Monte Carlo temperature scan with the model's ground state and spin waves (2 spins and 16 couplings per cell, supercells of some thousands of spins): 17 s on 16 vCPUs (AMD EPYC).", "Together these used 80 vCPU-minutes."]}}